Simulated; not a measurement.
{"formula": "Rb3La2HoTe6", "space_group": "C2/m", "property": "refractive index and optical absorption", "method": {"name": "r²SCAN+rVV10 by independent particles, moved to HSE06's gap, without excitons, local fields, phonons or spin–orbit coupling", "program": "our DFT code", "known_error": "We have no test with 4f electrons held in the core, and in our tests on 54 other crystals with direct gaps over 1.2 eV, it missed the refractive index measured below the gap by 3% on average."}, "notes": ["Spin–orbit coupling, which is left out, may lower the onsets.", "The onsets share the error of HSE06's gap. In our tests on six semiconductors with 4f electrons in the core, HSE06's gap was narrower than the measured one, mostly an edge of absorption, by 0.35 eV on average and by up to 0.6.", "Coordinates of k are in the reciprocal axes of the conventional cell.", "The remaining notes are on the crystal's structure and ground state.", "Ho is calculated as trivalent, with its 4f electrons held in the core, so their moment and levels are left out. Its PAW file is pslibrary's, regenerated with an added f projector that was set by agreement with VASP.", "The ground state leaves out spin–orbit coupling, which may narrow its gap.", "The gap in r²SCAN+rVV10 is typically 20 to 30% too narrow, by our tests."], "values": {"refractive_index_at_long_wavelengths": 2.43, "electronic_permittivity": 5.9, "refractive_index_at_589_nm": 2.71, "refractive_index_at_589_nm_by_polarisation": {"perpendicular to the ab plane": 2.53, "along b": 2.79, "along a": 2.79}, "birefringence_at_long_wavelengths": 0.149, "birefringence_at_589_nm": 0.257, "abbe_number": null, "onset_of_direct_absorption_at_1_per_μm_eV": 2.77, "onset_above_band_gap_eV": 0.62, "onset_of_direct_absorption_at_10_per_μm_eV": 2.89, "direct_absorption_at_589_nm_per_μm": 0, "efficiency_of_an_ideal_solar_cell_0.5_μm_thick_by_direct_absorption_percent": 5.9}, "structure": {"cell": {"a": 8.016, "b": 13.886, "c": 8.838, "beta": 107.63}, "sites": [["Rb", "2a", 0, 0, 0], ["Rb", "4g", 0, 0.3296, 0], ["La", "4h", 0, 0.1662, 0.5], ["Ho", "2d", 0, 0.5, 0.5], ["Te", "4i", 0.2489, 0, 0.7077], ["Te", "8j", 0.229, 0.3396, 0.7062]], "relaxed_in": "r²SCAN+rVV10", "starting_structure": "a calculated one from the Alexandria database"}, "ground_state": {"method": "r²SCAN+rVV10", "program": "our DFT code", "energy_above_hull_meV_per_atom": 6, "magnetic_order_without_4f_moments": "none"}, "notes_on_the_results": {"notes": ["Every transition is moved up by 0.37 eV, which makes the least direct gap 2.60 eV, as in HSE06. The band gap in HSE06 is 2.15 eV, and without phonons nothing is absorbed between the two.", "The transition across r²SCAN+rVV10's least direct gap, at a point near k = (0.03, 0.89, −0.04), is forbidden or nearly so: its Kane energy 2|p|²/m is under 0.01 eV. The first transition at that point whose mean Kane energy is 1 eV or more lies 0.25 eV higher.", "The polarisations' onsets lie close together: their spread, from where one reaches 1 per μm to where all do, is 0.07 eV.", "Up to 10 eV, the mean ε₂, smoothed by 0.1 eV, has peaks of 8.8 at 3.2 eV and 8.1 at 5.6 eV.", "The mean index rises by 0.3405 from 656 to 486 nm, for an Abbe number of 5.0, which doesn't count, since the crystal absorbs at or near those wavelengths.", "Sunlight (AM1.5G) offers 11.5 mA/cm² above the band gap of 2.15 eV, of which a film 500 nm thick on a mirror, with no reflection at its front, absorbs 3.5 by direct transitions. With only the radiative loss of a perfect absorber with that gap, a film's efficiency would be 5.9%. With so indirect a gap a real film also absorbs with a phonon's help, as silicon does, and could be far more efficient.", "If p, d or f levels of Te form a band edge, spin–orbit coupling mixes them, which can brighten a weak or forbidden transition, though not one that parity forbids. The 4f electrons of Ho are held in the core, so every transition from or to them is missing, and the real crystal can absorb light below these onsets. r²SCAN+rVV10 misplaces the f levels of La, so the transitions from or to them are unreliable."]}, "run_times": {"this_property": ["Our DFT code, HSE06 single point with band energies (12 atoms, 3×3×3 k-mesh, bands at 8 k-points): 7.5 min on 16 vCPUs (Intel Xeon).", "Our DFT code, r²SCAN+rVV10 single point with independent-particle optics (12 atoms, 36 k-points, 186 bands, k·p interpolation between the k-points): 3.6 min on 4 vCPUs (Intel Xeon).", "Our DFT code, r²SCAN+rVV10 single point with independent-particle optics (12 atoms, 36 k-points, 1 k-point for the optics, 55 empty bands): 80 s on 4 vCPUs (Intel Xeon).", "Together these used 2.3 vCPU-hours."]}}